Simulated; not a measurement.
{"formula": "Zr4Ru7P6", "space_group": "Im-3m", "property": "Mössbauer parameters", "of": {"nucleus": "99Ru"}, "method": {"name": "r²SCAN", "program": "dft", "known_error": "In our tests its isomer shifts missed 11 measured ones by 0.06 mm/s on average, of a range of 1.9."}, "notes": ["The parameters are for atoms at rest. Velocities are for the γ ray of 89.4 keV. The coupling is eQVzz, for the excited level's tabulated quadrupole moment Q of +231 mb (Stone, IAEA, INDC(NDS)-0833, 2021). A site's number counts its element's sites in the structure's order.", "The isomer shift is against Ru metal, from the density at the nucleus by a straight line that is fitted to the measured shifts of 11 sites. Four of those are complex ions, which we calculated in salts of our own choice. We haven't compared this nucleus's calculated couplings with measured ones."], "values": {"sites": {"Ru1": {"isomer_shift_mm_per_s": -0.61, "quadrupole_coupling_mm_per_s": 0}, "Ru2": {"isomer_shift_mm_per_s": -0.32, "quadrupole_coupling_mm_per_s": 0.11, "Vzz_1e21_V_per_m2": 1.41, "asymmetry": 0, "Vzz_axis": "along ⟨100⟩"}}, "mean_isomer_shift_mm_per_s": -0.36}, "structure": {"cell": {"a": 7.938}, "sites": [["Zr", "8c", 0.25, 0.25, 0.25], ["Ru", "2a", 0, 0, 0], ["Ru", "12d", 0.25, 0, 0.5], ["P", "12e", 0.3201, 0, 0]], "relaxed_in": "r²SCAN", "starting_structure": "a guess, made by putting other elements into a known structure and scaling its cell"}, "ground_state": {"method": "r²SCAN", "program": "dft", "energy_above_hull_meV_per_atom": 40, "magnetic_order": "none"}, "notes_on_the_results": {"notes": ["By Löwdin's projections, Ru1's d orbitals hold 7.44 electrons; Ru2's d orbitals hold 7.45 electrons, and dxy + dx²−y² − (dxz + dyz)/2 − dz² is +0.12, with z along the axis of Vzz. These counts move charge from anions to cations, so they compare only between sites with like neighbours, and to about 0.03 electron. A positive imbalance makes Vzz more positive, but uneven p orbitals, which aren't counted, often outweigh it."]}, "run_times": {"this_property": ["r²SCAN single point with electric field gradients (17 atoms, 10×10×10 k-mesh): 8 s on 16 vCPUs (AMD EPYC).", "r²SCAN single point with electric field gradients (17 atoms, 7×7×7 k-mesh): 20 s on 4 vCPUs (Intel Xeon).", "r²SCAN single point (17 atoms, 7×7×7 k-mesh): 31 s on 4 vCPUs (Intel Xeon).", "Together these used 5.5 vCPU-minutes."]}}